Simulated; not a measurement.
{"formula": "Ca6Ag2Ga", "space_group": "Fmmm", "property": "relaxed structure and formation energy", "method": {"name": "r²SCAN", "program": "dft", "known_error": "On alloys and other crystals with few anions or none in our tests, it missed measured formation enthalpies by 0.05 eV per atom and volumes by 1.5% on average. Its competing phases and elements may have used any of our builds. Put on one zero, their energies agreed within 0.13 meV per atom in nine of ten, but about one magnetic run in fifty ended in another state."}, "notes": ["A learned potential took the relaxation's first steps, and DFT finished it. No distortion of lower symmetry was looked for, except any that an order of spins or orbitals brings, so the crystal may be unstable against one.", "The hull is built from a list of measured and predicted phases of these elements, in the same method. Most of those were relaxed by a learned potential and then loosely by DFT, which in a few left the potential's cell as it was.", "In our tests the cohesive energies of 22 transition metals missed by 0.4 eV per atom on average, and a compound carries its elements' errors in proportion.", "The states at the Fermi level are averaged over about 0.1 eV.", "A label such as Ca1 counts that element's sites, in the structure's order.", "The formation energy is relative to fcc Ca, fcc Ag and α-Ga.", "Our list of phases has no other structure of this formula, so none was compared."], "structure": {"cell": {"a": 5.259, "b": 13.308, "c": 15.756}, "sites": [["Ca", "8h", 0, 0.3668, 0], ["Ca", "16m", 0, 0.1335, 0.1658], ["Ag", "8i", 0, 0, 0.3351], ["Ga", "4a", 0, 0, 0]], "relaxed_in": "r²SCAN", "before_relaxation": {"source": "a calculated one from the Alexandria database", "space_group": "Fmmm", "cell": {"a": 5.279, "b": 13.195, "c": 15.907}, "sites": [["Ca", "8h", 0, 0.3649, 0], ["Ca", "16m", 0, 0.1355, 0.1657], ["Ag", "8i", 0, 0, 0.3347], ["Ga", "4a", 0, 0, 0]]}}, "values": {"formation_energy_eV_per_atom": -0.258, "energy_above_hull_meV_per_atom": 38, "cohesive_energy_eV_per_atom": 2.6, "band_gap_eV": 0.0, "states_at_fermi_level_per_eV_per_atom": 0.56, "unenhanced_sommerfeld_coefficient_mJ_per_K2_per_mol_of_atoms": 1.33, "density_g_per_cm3": 3.17, "volume_Å3_per_atom": 30.63, "magnetic_order": "none", "dimensions_of_bonding": 3, "is_polar": false, "nearest_neighbours_Å": {"Ca–Ag": 3.15, "Ca–Ga": 3.16}, "neighbours": {"Ca1": "2 Ag at 3.15 Å, 2 Ga at 3.17 Å and 9 Ca at 3.54 to 4.07 Å", "Ca2": "1 Ga at 3.16 Å, 3 Ag (2 at 3.17 and 1 at 3.20 Å) and 9 Ca at 3.55 to 4.08 Å", "Ag": "8 Ca (2 at 3.15, 4 at 3.17 and 2 at 3.20 Å) [cube]", "Ga": "8 Ca (4 at 3.16 and 4 at 3.17 Å) [cube]"}, "shortest_distances_of_other_pairs_Å": {"Ag–Ga": 3.7, "Ag–Ag": 3.76}, "lowest_mixture_of_other_formulas": [{"formula": "Ca5Ag3", "space_group": "I4/mcm", "share_of_atoms": 0.566, "formation_energy_eV_per_atom": -0.257, "structure_is_from": "the Materials Project"}, {"formula": "Ca28Ga11", "space_group": "Imm2", "share_of_atoms": 0.394, "formation_energy_eV_per_atom": -0.362, "structure_is_from": "the Materials Project"}, {"formula": "Ca3Ag", "space_group": "Pnma", "share_of_atoms": 0.04, "formation_energy_eV_per_atom": -0.178, "structure_is_by_analogy": true}], "energy_above_that_mixture_meV_per_atom": 38}, "notes_on_the_results": {"notes": ["No moments survive from a start with parallel spins."]}, "run_times": {"relaxation_and_ground_state": ["The learned potential PET-MAD, first guess at the structure, which DFT may not use (9 atoms): 11 s on 4 vCPUs (AMD EPYC).", "r²SCAN single point, 3 runs (9 atoms): from 13 s (160 k-points, light settings) to 27 s (160 k-points, spin-polarised, light settings) on 4 vCPUs (AMD EPYC), summing to 65 s.", "r²SCAN relaxation, 2 runs (9 atoms): 14 s (160 k-points, 5 steps) and 15 s (320 k-points, 4 steps) on 16 vCPUs (AMD EPYC).", "r²SCAN single point with band energies (9 atoms, 192 k-points, bands at 186 k-points): 15 s on 16 vCPUs (AMD EPYC).", "Together these used 17 vCPU-minutes."]}}